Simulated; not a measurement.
{"formula": "CaFe2Ge3", "space_group": "Cmcm", "property": "orbital make-up of the electronic states", "method": {"name": "r²SCAN, with Löwdin's projections of the states", "program": "our DFT code", "known_error": "In our tests on 61 crystals, our DFT code and VASP agreed within 0.05 eV on a centre and 1 point on a share nine times in ten, but another choice of orbitals often changes a share by 10 to 60% of itself, and typically moves a centre by 0.1 eV, or by 0.3 for an early metal's d and 0.7 for a metal's p."}, "notes": ["Our DFT code projects the states on free atoms' orbitals, made orthogonal by Löwdin's method, and our own script averages over energy, so counts and shares are approximate.", "A shell's centre is the mean energy of the middle 80% of its filled states, over all its element's atoms, and its marks are the means around their 10% and 90% points. Its count includes its share of the bonds, so a formally empty shell has one too.", "Energies are from the Fermi level, and states are counted down to −12 eV, or −17 for Ge 4s and Ge 4p. A shell may have gaps between its marks, so its centre is a mean and needn't be a level. Weight in a distant band can pull a mark far out, and the centre too.", "Densities of states are of both spins, and are converged to about 5%, except beside narrow peaks and in dips. Those at the Fermi level are averaged over about 0.1 eV, so beside a steep edge they take in its tail.", "The rest of the states lies in shells that aren't named, such as most elements' outer s, or in no orbital, as between the atoms. Most metals' empty p shells aren't projected on, so their neighbours' counts and shares take in part of that weight.", "The empty d shell of Ca is projected on for the shares, and not for the counts.", "The d shell of Ca is wide enough to take in part of the neighbours' states, so its weight at the Fermi level can be too high.", "The remaining notes are on the crystal's structure and ground state.", "r²SCAN puts the magnetic metals Cr, Fe and Co too low in energy beside many of their compounds, so one that has been made can seem unstable, most of all where that element is among its competing phases.", "r²SCAN can give a metal moments that are too large, or that the real one lacks, and can choose the wrong order."], "values": {"filled_shells": {"Fe 3d": {"electrons_per_atom": 6.9, "centre_eV": -2.63, "lower_mark_eV": -4.7, "upper_mark_eV": -0.8}, "Ge 4s": {"electrons_per_atom": 1.5, "centre_eV": -9.39, "lower_mark_eV": -12.2, "upper_mark_eV": -4.1}, "Ge 4p": {"electrons_per_atom": 3.1, "centre_eV": -3.95, "lower_mark_eV": -8.3, "upper_mark_eV": -1.1}}, "states_at_the_fermi_level_per_eV_per_atom": 0.17, "mean_states_per_eV_per_atom_in_ranges_from_the_fermi_level": {"−1.5 to 0 eV": 0.59, "−0.3 to 0 eV": 0.33, "0 to 0.3 eV": 0.37, "0 to 1.5 eV": 0.67}, "shares_at_the_fermi_level_percent": {"Fe 3d": 57, "Ge 4p": 23, "Ca 3d": 8, "Ge 4s": 5, "the rest": 7}, "states_at_the_fermi_level_per_eV_per_atom_of_its_element": {"Ca 3d": 0.086, "Fe 3d": 0.29, "Ge 4s": 0.016, "Ge 4p": 0.079}}, "structure": {"cell": {"a": 10.09, "b": 7.588, "c": 5.262}, "sites": [["Ca", "4c", 0, 0.1638, 0.25], ["Fe", "8e", 0.3013, 0, 0], ["Ge", "4c", 0, 0.5645, 0.25], ["Ge", "8g", 0.178, 0.7943, 0.25]], "relaxed_in": "r²SCAN", "starting_structure": "a calculated one from the Alexandria database"}, "ground_state": {"method": "r²SCAN", "program": "our DFT code", "energy_above_hull_meV_per_atom": 167, "magnetic_order": "antiferromagnetic"}, "notes_on_the_results": {"notes": ["Within 1.5 eV of the Fermi level the density of states, per eV and atom and averaged over about 0.1 eV, is highest (1.13) at +0.85 eV. Within 1.5 eV of the Fermi level it is lowest (0.15) at +0.05 eV."]}, "run_times": {"this_property": ["Our DFT code, r²SCAN single point with density of states, 2 runs (12 atoms, 252 k-points, 1,573-point k-mesh for the density of states, spin-polarised): 2.8 to 4.5 min each on 16 vCPUs (Intel Xeon).", "Of these, the runs added for the analysis of the shells (methods run: r²SCAN) used 44 vCPU-minutes.", "Of these, the runs added for the analysis of the Fermi level (methods run: r²SCAN) used 72 vCPU-minutes.", "A calculation may also rest on runs that weren't added for it."]}}